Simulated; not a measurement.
{"formula": "SrBiO3", "space_group": "C2/m", "property": "relaxed structure and formation energy", "method": {"name": "r²SCAN", "program": "dft", "known_error": "On oxides and halides in our tests, it missed measured formation enthalpies by 0.07 eV per atom and volumes by 1% on average. Its competing phases and elements may have used any of our builds. Put on one zero, their energies agreed within 0.13 meV per atom in nine of ten, but about one magnetic run in fifty ended in another state."}, "notes": ["A learned potential took the relaxation's first steps, and DFT finished it. No distortion of lower symmetry was looked for, except any that an order of spins or orbitals brings, so the crystal may be unstable against one.", "The values with spin–orbit coupling rest on a further run, with no atom moved. All the others leave it out. In our tests on four compounds of Pb, formation energies lay 0.12 eV per atom below measured enthalpies on average without the coupling, and 0.03 below with it.", "The hull is built from a list of measured and predicted phases of these elements, in the same method. Most of those were relaxed by a learned potential and then loosely by DFT, which in a few left the potential's cell as it was.", "Without spin–orbit coupling, which lowers free atoms of Tl, Pb, Bi and Po, the cohesive energy is too high.", "A label such as Bi1 counts that element's sites, in the structure's order.", "The formation energy is relative to fcc Sr (ferromagnetic in r²SCAN, unlike the real metal; the moments lower that metal by about 8 meV per Sr atom), rhombohedral Bi and O₂ molecules."], "caution": "Some of these results are doubtful; see the notes after them.", "structure": {"cell": {"a": 10.366, "b": 6.044, "c": 6.062, "beta": 124.71}, "sites": [["Sr", "4i", 0.2475, 0, 0.7265], ["Bi", "2a", 0, 0, 0], ["Bi", "2d", 0, 0.5, 0.5], ["O", "4i", 0.264, 0, 0.1539], ["O", "8j", 0.0637, 0.2569, 0.3272]], "relaxed_in": "r²SCAN", "before_relaxation": {"source": "a calculated one from the Alexandria database", "space_group": "C2/m", "cell": {"a": 10.502, "b": 6.132, "c": 6.116, "beta": 124.72}, "sites": [["Sr", "4i", 0.2481, 0, 0.7247], ["Bi", "2a", 0, 0, 0], ["Bi", "2d", 0, 0.5, 0.5], ["O", "4i", 0.2618, 0, 0.1484], ["O", "8j", 0.0659, 0.2556, 0.327]]}}, "values": {"formation_energy_eV_per_atom": -1.976, "energy_above_hull_meV_per_atom": 19, "cohesive_energy_eV_per_atom": 4.5, "band_gap_eV": 0.61, "gap_is_direct": false, "least_direct_gap_eV": 1.37, "density_g_per_cm3": 7.33, "volume_Å3_per_atom": 15.61, "magnetic_order": "none", "formation_energy_with_spin_orbit_eV_per_atom": -1.878, "band_gap_with_spin_orbit_eV": 0.55, "least_direct_gap_with_spin_orbit_eV": 1.32, "dimensions_of_bonding": 3, "is_polar": false, "nearest_neighbours_Å": {"Bi–O": 2.12, "Sr–O": 2.5}, "neighbours": {"Sr": "7 O (5 at 2.50 to 2.61 and 2 at 3.13 Å) [2 more O at 3.42 Å]", "Bi1": "6 O (4 at 2.30 and 2 at 2.33 Å) [BiO₆ octahedron, angles 85 to 95°]", "Bi2": "6 O (4 at 2.12 and 2 at 2.13 Å) [BiO₆ octahedron]", "O1": "2 Bi at 2.13 and 2.33 Å and 3 Sr (1 at 2.50 and 2 at 3.13 Å)", "O2": "2 Bi at 2.12 and 2.30 Å (151° apart) and 2 Sr at 2.58 and 2.61 Å"}, "shortest_distances_of_other_pairs_Å": {"Sr–Bi": 3.58}, "lowest_mixture_of_other_formulas": [{"formula": "Sr4Bi2O9", "space_group": "P2_1/c", "share_of_atoms": 0.375, "formation_energy_eV_per_atom": -2.206, "structure_is_by_analogy": true}, {"formula": "SrBi2O4", "space_group": "C2/m", "share_of_atoms": 0.35, "formation_energy_eV_per_atom": -1.855, "structure_is_from": "the Materials Project"}, {"formula": "Sr2Bi2O7", "space_group": "Imma", "share_of_atoms": 0.275, "formation_energy_eV_per_atom": -1.875, "structure_is_by_analogy": true}], "energy_above_that_mixture_meV_per_atom": 16}, "measured": ["Measured on SrBiO3 (P21/c): volume 15.38 Å³/atom (diffraction)."], "notes_on_the_results": {"notes": ["With a gap as narrow as this crystal's, r²SCAN can put the wrong valley lowest, as it does in Ge.", "Through its 7 O, Sr shares edges with 4 Sr and 6 Bi, and corners with 2 Sr and 2 Bi. Through its 6 O, each Bi shares edges with 6 Sr, and corners with 2 Sr and 6 Bi (Bi–O–Bi 145 to 151°).", "The crystal lies 19 meV per atom above another structure of this formula, a measured one (COD 1008815) in space group P2_1/c. That structure has a formation energy of −1.995 eV per atom and 15.5 Å³ per atom, and is listed with 20 atoms in its primitive cell. On its own mesh of k-points, that structure's gap is 0.8 eV in r²SCAN (a full calculation, which looks between those k-points, may find it up to 1 eV narrower, or closed).", "The relaxed crystal is itself among the listed phases, one built by analogy with a form of BaBiO₃.", "No moments survive from a start with parallel spins.", "The band gap is indirect, from a point near k = (0.01, 0.47, 0.48) to the zone-boundary point k = (0, 0, 0.5). The least direct gap lies at a point near k = (0.03, 0.1, 0.49). Here k is in the reciprocal axes of the conventional cell.", "At its size, the gap in r²SCAN is typically 20 to 40% too narrow, by our tests, and can be under half the real one."]}, "run_times": {"relaxation_and_ground_state": ["The learned potential PET-MAD, first guess at the structure, which DFT may not use (10 atoms): 17 s on 4 vCPUs (AMD EPYC).", "r²SCAN single point, 2 runs (10 atoms): 4 s (72 k-points) and 7 s (4×4×4 k-mesh, spin-polarised) on 4 vCPUs (AMD EPYC).", "r²SCAN relaxation, 2 runs (10 atoms): 6 s (252 k-points, 2 steps) and 10 s (5×5×5 k-mesh, 8 steps) on 16 vCPUs (AMD EPYC).", "r²SCAN single point with band energies (10 atoms, 144 k-points, bands at 241 k-points): 9 s on 16 vCPUs (Intel Xeon).", "r²SCAN single point with band energies, 2 runs (10 atoms, 144 k-points): 7 s (bands at 30 k-points) and 9 s (bands at 46 k-points) on 4 vCPUs (AMD EPYC).", "r²SCAN+SOC single point with band energies (10 atoms, 72 k-points, bands at 12 k-points): 8 s on 16 vCPUs (AMD EPYC).", "Together these used 12 vCPU-minutes."]}}